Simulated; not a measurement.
{"formula": "K2LiInBr6", "space_group": "P2_1/c", "property": "relaxed structure and formation energy", "method": {"name": "r²SCAN+rVV10", "program": "dft"}, "notes": ["A learned potential took the relaxation's first steps, and DFT finished it. No distortion of lower symmetry was looked for, except any that an order of spins or orbitals brings, so the crystal may be unstable against one.", "The hull is built from a list of measured and predicted phases of these elements, in the same method. Most of those were relaxed by a learned potential and then loosely by DFT, which in a few left the potential's cell as it was.", "A label such as Br1 counts that element's sites, in the structure's order.", "The formation energy is relative to bcc K, bcc Li, fcc In and solid Br₂.", "Our list of phases has no other structure of this formula, so none was compared.", "The gap of a halide in r²SCAN+rVV10 is typically 25 to 35% too narrow, by our tests."], "values": {"formation_energy_eV_per_atom": -1.559, "energy_above_hull_meV_per_atom": 0, "cohesive_energy_eV_per_atom": 3.06, "band_gap_eV": 3.01, "gap_is_direct": false, "least_direct_gap_eV": 3.04, "density_g_per_cm3": 3.88, "volume_Å3_per_atom": 29.06, "magnetic_order": "none", "dimensions_of_bonding": 3, "is_polar": false, "nearest_neighbours_Å": {"In–Br": 2.68, "Li–Br": 2.72, "K–Br": 3.25}, "neighbours": {"K": "8 Br at 3.25 to 3.59 Å [1 more Br at 4.14 Å]", "Li": "6 Br (2 at 2.72, 2 at 2.75 and 2 at 2.77 Å) [LiBr₆ octahedron]", "In": "6 Br (2 at 2.68, 2 at 2.69 and 2 at 2.70 Å) [InBr₆ octahedron]", "Br1": "1 In at 2.69 Å, 1 Li at 2.77 Å and 3 K (1 at 3.25, 1 at 3.43 and 1 at 3.59 Å)", "Br2": "1 In at 2.70 Å, 1 Li at 2.75 Å and 3 K (1 at 3.28, 1 at 3.46 and 1 at 3.57 Å)", "Br3": "1 In at 2.68 Å, 1 Li at 2.72 Å and 2 K at 3.26 Å"}, "lowest_mixture_of_other_formulas": [{"formula": "K3InBr6", "space_group": "P2_1/c", "share_of_atoms": 0.5, "formation_energy_eV_per_atom": -1.605, "structure_is_from": "Alexandria"}, {"formula": "KInBr4", "space_group": "Pnna", "share_of_atoms": 0.3, "formation_energy_eV_per_atom": -1.342, "structure_is_from": "the Materials Project"}, {"formula": "LiBr", "space_group": "Fm-3m", "share_of_atoms": 0.2, "formation_energy_eV_per_atom": -1.736, "structure_is_from": "the Materials Project"}], "energy_above_that_mixture_meV_per_atom": -7}, "structure": {"cell": {"a": 7.286, "b": 7.606, "c": 12.747, "beta": 124.62}, "sites": [["K", "4e", 0.2244, 0.0765, 0.7498], ["Li", "2a", 0, 0, 0], ["In", "2d", 0.5, 0, 0.5], ["Br", "4e", 0.1547, 0.1945, 0.4563], ["Br", "4e", 0.2677, 0.7015, 0.4597], ["Br", "4e", 0.3383, 0.0083, 0.2515]], "relaxed_in": "r²SCAN+rVV10", "before_relaxation": {"source": "a calculated one from the Alexandria database", "space_group": "P2_1/c", "cell": {"a": 7.525, "b": 7.758, "c": 13.027, "beta": 125.04}, "sites": [["K", "4e", 0.2294, 0.0674, 0.7493], ["Li", "2a", 0, 0, 0], ["In", "2d", 0.5, 0, 0.5], ["Br", "4e", 0.1646, 0.1982, 0.4574], ["Br", "4e", 0.2635, 0.7086, 0.46], ["Br", "4e", 0.3349, 0.0118, 0.2514]]}}, "notes_on_the_results": {"notes": ["Through its 6 Br, Li shares corners with 6 In. Through its 6 Br, In shares corners with 6 Li. That count leaves out K.", "The relaxed crystal is itself among the listed phases, one from Alexandria.", "No moments survive from a start with parallel spins.", "The band gap is indirect, from the zone-boundary point k = (0.5, 0.5, −0.5) to Γ. The least direct gap lies at Γ. Here k is in the reciprocal axes of the conventional cell."], "on_the_method": {"known_error": "On compounds with a large volume per atom in our tests, it missed measured formation enthalpies by 0.06 eV per atom and volumes by 1.7% on average. Its competing phases and elements may have used any of our builds. Put on one zero, their energies agreed within 0.13 meV per atom in nine of ten, but about one magnetic run in fifty ended in another state."}}, "run_times": {"relaxation_and_ground_state": ["The learned potential PET-MAD, first guess at the structure, which DFT may not use (20 atoms): 12 s on 4 vCPUs (AMD EPYC).", "r²SCAN+rVV10 single point, 2 runs (20 atoms): 16 s (18 k-points, spin-polarised) and 20 s (72 k-points) on 16 vCPUs (Intel Xeon).", "r²SCAN+rVV10 relaxation (20 atoms, 18 k-points, 5 steps): 13 s on 16 vCPUs (Intel Xeon).", "r²SCAN+rVV10 single point with band energies, 2 runs (20 atoms, 24 k-points): 9 s (bands at 10 k-points) and 17 s (bands at 54 k-points) on 16 vCPUs (Intel Xeon).", "Together these used 21 vCPU-minutes."]}}